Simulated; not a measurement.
{"formula": "CePa8", "space_group": "I4/mmm", "property": "relaxed structure and formation energy", "method": {"name": "r²SCAN", "program": "dft", "known_error": "On compounds of Pa to Cm in our tests, with or without rVV10, it missed over 50 measured formation enthalpies by 0.07 to 0.08 eV per atom and 147 volumes by 2.2% on average. Its competing phases and elements may have used any of our builds. Put on one zero, their energies agreed within 0.13 meV per atom in nine of ten, but about one magnetic run in fifty ended in another state."}, "notes": ["A learned potential took the relaxation's first steps, and DFT finished it. No distortion of lower symmetry was looked for, except any that an order of spins or orbitals brings, so the crystal may be unstable against one.", "The values with spin–orbit coupling rest on a further run, with no atom moved. All the others leave it out. With Pa to Cm we haven't tested the coupling's effect on the formation energy against measurement, and it can differ much between functionals and between programs.", "The hull is built from a list of measured and predicted phases of these elements, in the same method. Most of those were relaxed by a learned potential and then loosely by DFT, which in a few left the potential's cell as it was.", "In our tests the cohesive energies of Th to Cm missed by up to 1 eV per atom.", "The states at the Fermi level are averaged over about 0.1 eV.", "A label such as Pa1 counts that element's sites, in the structure's order.", "The formation energy is relative to fcc Ce and tetragonal Pa.", "Our list of phases has no other structure of this formula, so none was compared.", "Few compounds of Pa have been made, so a missing competing phase is likelier than usual.", "r²SCAN leaves the 4f electron of trivalent Ce at the Fermi level, which can make an insulator a metal. A partly filled 4f shell has several states in r²SCAN, and a calculation can end in one that is up to 0.1 eV per atom above the lowest.", "Protactinium has no stable isotope, so this crystal is radioactive.", "DFT can miss strong correlation in the 5f bands of protactinium, so the real states at the Fermi level may be quite different."], "structure": {"cell": {"a": 9.892, "c": 4.644}, "sites": [["Ce", "2a", 0, 0, 0], ["Pa", "8h", 0.3325, 0.3325, 0], ["Pa", "8i", 0.3338, 0, 0]], "relaxed_in": "r²SCAN", "before_relaxation": {"source": "a calculated one from the Alexandria database", "space_group": "I4/mmm", "cell": {"a": 9.878, "c": 4.66}, "sites": [["Ce", "2a", 0, 0, 0], ["Pa", "8h", 0.3324, 0.3324, 0], ["Pa", "8i", 0.3341, 0, 0]]}}, "values": {"formation_energy_eV_per_atom": 0.043, "energy_above_hull_meV_per_atom": 43, "cohesive_energy_eV_per_atom": 6.07, "band_gap_eV": 0.0, "states_at_fermi_level_per_eV_per_atom": 1.68, "unenhanced_sommerfeld_coefficient_mJ_per_K2_per_mol_of_atoms": 3.96, "density_g_per_cm3": 14.53, "volume_Å3_per_atom": 25.25, "magnetic_order": "none", "formation_energy_with_spin_orbit_eV_per_atom": 0.044, "band_gap_with_spin_orbit_eV": 0.0, "states_at_fermi_level_with_spin_orbit_per_eV_per_atom": 1.68, "dimensions_of_bonding": 3, "is_polar": false, "nearest_neighbours_Å": {"Pa–Pa": 3.27, "Ce–Pa": 3.3}, "neighbours": {"Ce": "12 Pa at 3.30 Å [cuboctahedron]", "Pa1": "10 Pa (2 at 3.27, 6 at 3.29 and 2 at 3.31 Å) and 2 Ce at 3.30 Å [cuboctahedron]", "Pa2": "11 Pa at 3.29 Å and 1 Ce at 3.30 Å [cuboctahedron]"}, "lowest_mixture_of_other_formulas": [{"formula": "Pa", "share_of_atoms": 0.889}, {"formula": "Ce", "share_of_atoms": 0.111}], "energy_above_that_mixture_meV_per_atom": 43}, "notes_on_the_results": {"notes": ["The relaxed crystal is itself among the listed phases, one from Alexandria.", "No lower state came from starting with parallel spins."]}, "run_times": {"relaxation_and_ground_state": ["The learned potential PET-MAD, first guess at the structure, which DFT may not use (9 atoms): 18 s on 4 vCPUs (AMD EPYC).", "r²SCAN single point, 5 runs (9 atoms): from 7 s (160 k-points, light settings) to 15 s (375 k-points) on 4 vCPUs (AMD EPYC), summing to 55 s.", "r²SCAN relaxation (9 atoms, 160 k-points, 5 steps): 15 s on 4 vCPUs (AMD EPYC).", "r²SCAN relaxation (9 atoms, 375 k-points, 4 steps): 9 s on 16 vCPUs (AMD EPYC).", "r²SCAN single point with band energies (9 atoms, 192 k-points, bands at 129 k-points): 8 s on 16 vCPUs (AMD EPYC).", "r²SCAN single point with density of states (9 atoms, 81 k-points, 648-point k-mesh for the density of states): 12 s on 4 vCPUs (AMD EPYC).", "r²SCAN+SOC single point with density of states (9 atoms, 81 k-points, 648-point k-mesh for the density of states): 97 s on 16 vCPUs (Intel Xeon).", "Together these used 37 vCPU-minutes."]}}